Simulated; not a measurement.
{"formula": "ZrSiO4", "space_group": "I4_1/amd", "property": "a dopant's or impurity's charge states, levels and formation energy", "of": {"defect": "interstitial F"}, "series": ["Guests between the atoms in ZrSiO4 (I4_1/amd)", "F between the atoms in different crystals"], "results": {"r²SCAN": {"method": {"name": "r²SCAN supercell at one k-point, searched from several starting structures in PBEsol, corrected for its size, and set against HSE06's band edges, with the energies of the states that are stable or nearly so from a larger supercell of 252 atoms", "program": "VASP 6.6.1 for the supercells and the alignment of the band edges, and our DFT code for the host's permittivities, gap in HSE06 and competing phases, with our own scripts for the search, the relaxations and the size correction", "known_error": "As it's run here, against 10 measured levels of interstitials (all in Si or Ge), this method was 0.08 eV off on average, or 7% of the gap (18% at worst), where guessing mid-gap is 27% off. Any that it didn't find in the gap (2) count as at its edge. That passed our mark. The tests of the method as it's run here weren't blind: the calculation, and our rules for which values count, were refined after results on those cases had been seen, though nothing was fitted to them. Formation energies were checked only for 8 interstitial 3d metals in Si, and were 0.43 eV (16%) from measured ones on average, and mostly too low.", "formation_energies": "They are VASP's, all raised by 0.03 eV, which is our DFT code's difference from it on single points at a charge of −1, each with its own elements. That is because VASP's PAW files here are lighter. At a charge of +2 the shifted energy still lies about 0.15 eV above our DFT code's."}, "values": {"host_band_gap_in_HSE06_eV": 6.45, "stable_charges": [1, -1], "further_charges_may_be_stable": true, "transition_levels": [{"charges": "+1/-1", "above_valence_band_eV": 1.99, "below_conduction_band_eV": 4.46}], "formation_energy_with_fermi_level_at_valence_band_top_eV": {"+1": 1.86, "0": 4.1, "-1": 5.84}, "formation_energy_with_fermi_level_in_mid_gap_eV": 2.62, "growth_for_these_energies": {"favours_the_defect": "most", "chemical_potentials_from_elements_at_0_K_eV": {"F": -2.75}, "in_equilibrium_with": ["O₂ gas at 1000 K and 1 bar", "solid SiO₂ from the Materials Project", "solid ZrF₄ from the Materials Project"]}, "capture_of_a_carrier": {"charge_before": 0, "captures": "electron", "zero_phonon_line_eV": 4.71, "relaxation_energy_eV": 1.98, "mean_phonon_energy_meV": 69, "huang_rhys_factor": 28.7, "classical_barrier_to_nonradiative_capture_eV": 0.94, "emission_peak_if_radiative_eV": 2.73, "emission_width_at_300_K_eV": 0.93}}, "bader_charges": {"method": "Bader's partition of r²SCAN's density in our DFT code, on VASP's structures and spins, in units of e. They are usually much smaller than formal charges.", "by_the_cell's_charge": {"+2": {"guest": -0.87, "nearest_neighbours": [{"element": "Zr", "count": 1, "mean_charge": 2.77, "in_the_perfect_crystal": 2.77}, {"element": "Si", "count": 1, "mean_charge": 3.34, "in_the_perfect_crystal": 3.32}]}, "+1": {"guest": -0.89, "nearest_neighbours": [{"element": "Zr", "count": 1, "mean_charge": 2.77, "in_the_perfect_crystal": 2.77}, {"element": "Si", "count": 1, "mean_charge": 3.34, "in_the_perfect_crystal": 3.32}]}, "−1": {"guest": -0.77, "nearest_neighbours": [{"element": "Zr", "count": 2, "mean_charge": 2.77, "in_the_perfect_crystal": 2.77}, {"element": "Si", "count": 1, "mean_charge": 3.31, "in_the_perfect_crystal": 3.32}, {"element": "O", "count": 6, "mean_charge": -1.51, "in_the_perfect_crystal": -1.52}]}}}, "second_code": {"method": "Our DFT code repeated the stable states in r²SCAN as single points on VASP's structures and spins, with its own PAW files and its own energies of the elements. It then searched each for a lower electronic state, with the spin free and the atoms held. The structures, the band edges, any change in a larger supercell and any hydrogen-like estimate are taken from the first calculation, so those aren't checked.", "levels_above_valence_band": {"(+1/−1)": {"VASP_eV": 1.99, "dft_eV": 2.04, "difference_as_percent_of_the_gap": 0.7}}, "formation_energy_from_the_elements_in_mid_gap": {"VASP_eV": -0.15, "dft_eV": -0.13, "difference_as_percent": 16.9}, "search_by_charge": {"+2": "It found no state more than 0.05 eV lower.", "+1": "It found no state more than 0.05 eV lower.", "−1": "It found no state more than 0.05 eV lower."}}, "g0w0": {"method": "Our DFT code ran G₀W₀ from r²SCAN, without spin–orbit coupling, on the host's own cell, with a k-mesh of 3×3×3, and on the defect's closed shells, with the supercell's 96 sites and one k-point. A closed shell's quasiparticle gives the level with the atoms held, and our own code corrects that for the cell's size, taking its charge as a point. VASP's energy of the relaxation that follows is added where an electron leaves, and subtracted where one arrives. A level that takes several electrons at once is the mean of its steps. These levels weren't converged in the cell's size or checked against measurements, and a d or f level can depend strongly on the functional from which G₀W₀ starts.", "host's_gap_eV": 7.19, "levels": {"(+1/−1)": {"r²SCAN's_level_as_percent_of_HSE06's_gap": 31, "G₀W₀'s_level_above_its_valence_band_eV": 2.15, "steps": [{"from_charge": 1, "to_charge": 0, "G₀W₀'s_level_with_the_atoms_held_eV": 6.69, "r²SCAN's_relaxation_energy_eV": 3.77}, {"from_charge": -1, "to_charge": 0, "G₀W₀'s_level_with_the_atoms_held_eV": 0.38, "r²SCAN's_relaxation_energy_eV": 1.03, "change_in_a_larger_supercell_eV": -0.01}]}}}}, "HSE06": {"method": {"name": "HSE06 supercell at one k-point, with the atoms relaxed from where r²SCAN left them after a search in PBEsol, and corrected for its size, with r²SCAN's changes of energy in a larger supercell of 252 atoms", "program": "Our DFT code, after the semilocal runs in VASP 6.6.1, with our own scripts for the search, the relaxations and the size correction", "known_error": "As it's run here, against 9 measured levels of interstitials (all in Si or Ge), this method was 0.13 eV off on average, or 12% of the gap (28% at worst), where guessing mid-gap is 26% off. Any that it didn't find in the gap (2) count as at its edge. That missed our pass mark, since it lacked over a fifth of the levels. It gave no value for 1 more. The tests of the method as it's run here weren't blind: the calculation, and our rules for which values count, were refined after results on those cases had been seen, though nothing was fitted to them."}, "values": {"host_band_gap_eV": 6.46, "stable_charges": [1, -1], "further_charges_may_be_stable": true, "transition_levels": [{"charges": "+1/-1", "above_valence_band_eV": 2.2, "below_conduction_band_eV": 4.26}]}}, "DD-RSH-CAM": {"method": {"name": "DD-RSH-CAM supercell at one k-point, with the atoms relaxed from where r²SCAN left them after a search in PBEsol, and corrected for its size, with r²SCAN's changes of energy in a larger supercell of 252 atoms", "program": "Our DFT code, after the semilocal runs in VASP 6.6.1, with our own scripts for the search, the relaxations and the size correction", "known_error": "As it's run here, against 9 measured levels of interstitials (all in Si or Ge), this method was 0.23 eV off on average, or 20% of the gap (54% at worst), and mostly too high, where guessing mid-gap is 26% off. Any that it didn't find in the gap (2) count as at its edge. That missed our pass mark, since it lacked over a fifth of the levels. It gave no value for 1 more. The tests of the method as it's run here weren't blind: the calculation, and our rules for which values count, were refined after results on those cases had been seen, though nothing was fitted to them."}, "values": {"host_band_gap_eV": 8.0, "stable_charges": [1, -1], "further_charges_may_be_stable": true, "transition_levels": [{"charges": "+1/-1", "above_valence_band_eV": 3.38, "below_conduction_band_eV": 4.62}]}}}, "formation_energy_from_the_elements_in_mid_gap": {"about": "The guest comes from its element at 0 K, and any atom that it replaces returns to its own, so no compound limits their chemical potentials. The Fermi level is in the middle of HSE06's gap, and each method has its own lowest charge there. The elements have r²SCAN's structures and magnetic orders in each method, but for weak moments and moves worth under 0.05 eV, and any change that r²SCAN found in a larger supercell is added in each. Unless it's noted otherwise, the r²SCAN and rev-vdW-DF2 values are VASP's, shifted by our DFT code's difference from it on single points in r²SCAN. The HSE06 value comes from the same code and supercells as its levels, with no dispersion forces. The rev-vdW-DF2 value comes from single points in VASP on r²SCAN's structures and spins, at each charge within 0.5 eV of the lowest in r²SCAN. HSE06's and rev-vdW-DF2's formation energies haven't been checked against measurements.", "r²SCAN": {"program": "VASP, shifted towards our DFT code", "charge": -1, "energy_eV": -0.13}, "HSE06": {"program": "our DFT code", "charge": -1, "energy_eV": 0.19, "by_charge_with_fermi_level_at_valence_band_top_eV": {"+1": -0.97, "−1": 3.42}}, "rev-vdW-DF2": {"program": "VASP, shifted towards our DFT code", "charge": -1, "energy_eV": -0.25}, "agreement": {"on_the_sign": "they disagree", "spread_eV": 0.44, "spread_as_percent_of_the_mean_size": 232}}, "explaining_quantities": {"about": "These are for the first supercell, and the charges that came out stable, except those whose energy is only an estimate. Each functional relaxes from the last one's structure, and stops once it's predicted to gain under 8 meV more (16 in r²SCAN, after its first step), so distances may be a few hundredths of an Å off its own minimum, or still the last one's. One k-point can split bonds that should be equal, by as much as 6% for a soft centre in a narrow gap, and so a splitting of that size doesn't show a real distortion. A guest's move off its site may be false too. Orbitals are Kohn–Sham ones at the supercell's one k-point, which misses the band edges, and count from that functional's own valence-band top with no correction for the cell's charge, so they aren't transition levels. The nearest atoms needn't all be bonded.", "host_band_edges_on_r²SCAN's_structure_with_the_mean_potentials_aligned": {"r²SCAN": {"valence_band_top_eV": 0.0, "conduction_band_bottom_eV": 5.23}, "HSE06": {"valence_band_top_eV": -0.82, "conduction_band_bottom_eV": 5.63}}, "host_static_permittivity_in_r²SCAN_principal_values": [11.9, 12.6, 12.6], "r²SCAN": {"moments_and_shares": "within VASP's atomic spheres", "by_charge": {"+2": {"is_settled": false, "nearest_atoms_Å": {"Si": [1.64], "O": [2.2, 2.51], "Zr": [2.34]}, "largest_move_of_a_host_atom_Å": 1.83, "the_cell's_moment_μB": 1, "moment_on_the_guest_μB": 0.0, "highest_filled_orbital": {"eV": -0.02, "percent_on_the_guest": 0}, "lowest_empty_orbital": {"eV": 0.64, "percent_on_the_guest": 0}}, "+1": {"no_atom_moved_in_this_functional": true, "nearest_atoms_Å": {"Si": [1.64], "Zr": [2.31], "O": [2.39, 2.48]}, "largest_move_of_a_host_atom_Å": 2.04, "the_cell's_moment_μB": 0, "highest_filled_orbital": {"eV": -0.03, "percent_on_the_guest": 0}, "lowest_empty_orbital": {"eV": 4.75, "percent_on_the_guest": 1}}, "-1": {"no_atom_moved_in_this_functional": true, "nearest_atoms_Å": {"Zr": [2.19, 2.19], "O": [2.25, 2.26, 2.28, 2.28, 2.62, 2.64], "Si": [2.65, 2.67]}, "largest_move_of_a_host_atom_Å": 0.45, "the_cell's_moment_μB": 0, "highest_filled_orbital": {"eV": 0.13, "percent_on_the_guest": 18}, "lowest_empty_orbital": {"eV": 5.25, "percent_on_the_guest": 0}}}}, "HSE06": {"moments_and_shares": "Hirshfeld's and Voronoi's, in our DFT code", "by_charge": {"+2": {"is_settled": false, "nearest_atoms_Å": {"Si": [1.62], "O": [2.25, 2.49], "Zr": [2.36]}, "largest_move_of_a_host_atom_Å": 1.89, "the_cell's_moment_μB": 1, "moment_on_the_guest_μB": 0.0, "highest_filled_orbital": {"eV": 0.0, "percent_on_the_guest": 0}, "lowest_empty_orbital": {"eV": 2.36, "percent_on_the_guest": 0}}, "+1": {"nearest_atoms_Å": {"Si": [1.62], "Zr": [2.34], "O": [2.38, 2.46]}, "largest_move_of_a_host_atom_Å": 2.0, "the_cell's_moment_μB": 0, "highest_filled_orbital": {"eV": 0.07, "percent_on_the_guest": 1}, "lowest_empty_orbital": {"eV": 6.32, "percent_on_the_guest": 2}}, "-1": {"nearest_atoms_Å": {"Zr": [2.18, 2.18], "O": [2.25, 2.25, 2.26, 2.26, 2.63, 2.65], "Si": [2.67, 2.69]}, "largest_move_of_a_host_atom_Å": 0.44, "the_cell's_moment_μB": 0, "highest_filled_orbital": {"eV": 0.12, "percent_on_the_guest": 14}, "lowest_empty_orbital": {"eV": 6.48, "percent_on_the_guest": 0}}}}, "DD-RSH-CAM": {"moments_and_shares": "Hirshfeld's and Voronoi's, in our DFT code", "by_charge": {"+3": {"is_settled": false, "nearest_atoms_Å": {"Si": [1.64], "Zr": [2.36], "O": [2.39, 2.44]}, "largest_move_of_a_host_atom_Å": 2.19, "the_cell's_moment_μB": 0, "highest_filled_orbital": {"eV": -0.08, "percent_on_the_guest": 0}, "lowest_empty_orbital": {"eV": 7.06, "percent_on_the_guest": 0}}, "+2": {"is_settled": false, "nearest_atoms_Å": {"Si": [1.61], "O": [2.26, 2.47], "Zr": [2.39]}, "largest_move_of_a_host_atom_Å": 1.89, "the_cell's_moment_μB": 1, "moment_on_the_guest_μB": 0.0, "highest_filled_orbital": {"eV": -0.01, "percent_on_the_guest": 0}, "lowest_empty_orbital": {"eV": 4.45, "percent_on_the_guest": 1}}, "+1": {"nearest_atoms_Å": {"Si": [1.6], "O": [2.33, 2.46], "Zr": [2.36]}, "largest_move_of_a_host_atom_Å": 1.9, "the_cell's_moment_μB": 0, "highest_filled_orbital": {"eV": 0.11, "percent_on_the_guest": 1}, "lowest_empty_orbital": {"eV": 7.92, "percent_on_the_guest": 2}}, "-1": {"nearest_atoms_Å": {"Zr": [2.15, 2.15], "O": [2.23, 2.24, 2.24, 2.24, 2.66, 2.68]}, "largest_move_of_a_host_atom_Å": 0.44, "the_cell's_moment_μB": 0, "highest_filled_orbital": {"eV": 0.08, "percent_on_the_guest": 7}, "lowest_empty_orbital": {"eV": 8.0, "percent_on_the_guest": 0}}}}}, "structure": {"host": {"relaxed_in": "r²SCAN", "relaxed_by": "our DFT code", "origin_choice": 2, "cell": {"a": 6.623, "c": 5.988}, "sites": [["Zr", "4a", 0, 0.75, 0.125], ["Si", "4b", 0, 0.25, 0.375], ["O", "16h", 0, 0.066, 0.1958]], "starting_structure": "a measured one from the Crystallography Open Database"}, "defect_in_r²SCAN": {"supercell_vectors_Å": [[6.623, -6.623, 5.988], [6.623, 6.623, 5.988], [-6.623, -6.623, 5.988]], "the_16_nearest_atoms_from_the_guest_by_charge_Å": {"+2, not settled": [["Si", 0.04, 1.44, 0.77], ["O", 0.01, -0.58, -2.12], ["Zr", 0.04, -2.24, -0.66], ["O", 0.05, 2.47, -0.45], ["O", -1.19, 1.41, 1.78], ["O", 1.27, 1.38, 1.77], ["O", -1.18, -2.09, 1.12], ["O", 1.26, -2.07, 1.12], ["Zr", 0.05, 1.6, -2.47], ["Si", 0.04, -2.03, 2.19], ["O", -1.98, 1.29, -1.91], ["O", 2.07, 1.28, -1.9], ["O", -2.01, -2.03, -1.24], ["O", 2.08, -2.02, -1.25], ["O", -3.21, 0.07, 0.24], ["O", 3.3, 0.07, 0.23]], "+1": [["Si", -0.07, 1.44, 0.79], ["Zr", -0.12, -2.19, -0.7], ["O", -0.62, -0.69, -2.2], ["O", -0.07, 2.44, -0.45], ["O", 1.16, 1.41, 1.81], ["O", -1.31, 1.36, 1.79], ["O", 1.13, -2.1, 1.13], ["O", -1.31, -2.06, 1.14], ["Zr", -0.07, 1.39, -2.45], ["O", 1.96, 1.26, -1.87], ["Si", -0.08, -2.04, 2.21], ["O", 1.95, -1.98, -1.23], ["O", -2.16, 1.37, -1.89], ["O", 3.19, 0.08, 0.27], ["O", -2.22, -2.11, -1.15], ["O", 0.47, -0.7, -3.22]], "-1": [["Zr", 1.56, -1.35, 0.73], ["Zr", -1.57, -1.35, -0.68], ["O", 2.08, 0.78, 0.4], ["O", -2.09, 0.77, -0.36], ["O", 0.44, -1.85, -1.26], ["O", -0.46, -1.82, 1.3], ["O", 0.44, 1.89, -1.75], ["O", -0.46, 1.88, 1.8], ["Si", 1.69, 1.91, -0.7], ["Si", -1.72, 1.91, 0.75], ["O", -1.58, -0.18, -2.62], ["O", 1.56, -0.18, 2.67], ["Si", 1.65, -1.5, -2.25], ["Si", -1.68, -1.5, 2.3], ["O", 2.85, -1.38, -1.16], ["Zr", -1.69, 1.92, -2.21]]}}}, "notes": {"on all the methods": ["Charges from +3 to −1 were calculated, in a supercell of 96 atoms whose images lie 11.1 Å apart. There, at one mean-value k-point, away from Γ, VASP relaxed 81 defect structures with PBEsol, and then, with r²SCAN, the best at each charge that the defect held. A relaxation stops, often at its first step in the second functional, once it is predicted to gain under 4 meV more in the first or 8 meV in the second (16 after its first step), and that gain is counted. One that runs out of steps may have up to 50 meV left. The size correction (after Kumagai and Oba) uses a static permittivity of 11.9 to 12.6 by axis. Of the structures in PBEsol, 48 began from random places, at charges of +3, +2, +1 and −1, and 19 of these came to no usable end. Where PBEsol left other forms near the best there, the lowest few were relaxed in r²SCAN too. Last, seven in PBEsol began from the best structure of a nearby charge. That stage, with its finds carried to nearby charges, lowered the first supercell's own state by 0.30 eV at 0 and 0.09 eV at −1.", "Only its likeliest places and some random ones were calculated, so a lower one may have been missed.", "A guest that takes a host atom's site, and leaves that atom between the others, can count as this defect too, but the search often misses such forms. The values aren't compared with those of the two as separate defects, which may cost less.", "Only the nearest neighbours are listed, so longer bonds may be left out.", "Every value leaves out spin–orbit coupling, which in r²SCAN hardly changes the host's gap.", "The host was relaxed with its symmetry kept. On a coarser k-mesh that both codes took, VASP's gap with the supercell's PAW files differs from our DFT code's in HSE06 by +0.007 eV (+0.1%), and in DD-RSH-CAM by +0.024 eV (+0.3%).", "DD-RSH-CAM's share of exact exchange comes from the electronic permittivity in r²SCAN, and wasn't made self-consistent. Fitted to the screening in the random-phase approximation on r²SCAN's bands, its inverse range is 1.47 Å⁻¹.", "The search can still miss a lower structure. In 91 settled defects of a random sample, twelve further random starting structures at each charge that they held lowered the least energy at some Fermi level by over 0.1 eV in 11, in r²SCAN's first supercell. The median of those falls was 0.4 eV (17% of the gap), and the largest 1.9 eV. Counting unstable charges too, 27 of 424 states fell by over 0.1 eV. This record's values include no such further random structures.", "At a charge of 0 and −1, the stage with random starts replaced the search's earlier state, for a gain of under 0.5 eV. That earlier state didn't go on to any larger supercell or hybrid, where it could be the lower. ", "To scale any error here, 0.1 eV is 1.6% of this crystal's gap in HSE06. The tests and other runs of ours that the methods' notes cite mostly used earlier builds of the programs."], "on r²SCAN": ["Aligned by the mean electrostatic potential, HSE06's valence-band top lies 0.82 eV below r²SCAN's, and its conduction-band bottom 0.40 eV above r²SCAN's, whose gap is 5.23 eV with the supercell's settings. Unless it is said below, a deep level stays put while those edges move, so its depth changes by that edge's shift.", "With r²SCAN, VASP also relaxed the states that are stable or nearly so in a larger supercell, of 252 atoms whose images lie 14.5 Å apart, and corrected them likewise. That changed their energies by +0.04 eV at +3, +0.01 eV at +2, −0.01 eV at +1, −0.01 eV at 0 and −0.03 eV at −1. The results include those changes, while the structures and the relaxation that follows a capture are the first cell's. Any other charge takes the change of the nearest one that was repeated. Counting from the valence-band top, the first cell alone gave (+2/+1) at 0.81 eV; (+1/−1) at 2.00 eV. Not all of that is settled.", "The level (+1/−1) takes more than one electron at once (negative U), and there the charge 0 lies 0.25 eV higher.", "At a charge of −1, it has 2 Zr at 2.19 Å, 6 O at 2.25 to 2.64 Å and 1 Si at 2.65 Å. At a charge of +1, it has 1 Si at 1.64 Å and 1 Zr at 2.31 Å, and one O atom has moved 2.0 Å away from it, and two O have formed a bond of 1.49 Å. At a charge of +2, with one unpaired electron and 71% of the atoms' spin on two O, it has 1 Si at 1.64 Å and 1 Zr at 2.34 Å, and one O atom has moved 1.8 Å away from it, and two O have formed a bond of 1.35 Å.", "At a charge of +3 it or the atoms near it can rearrange, but the best such structure that was found misses being stable by 0.18 eV where it comes nearest: it has 1 Si at 1.67 Å and 1 Zr at 2.32 Å, and one O atom has moved 2.2 Å away from it, and two O have formed a bond of 1.46 Å.", "From its element at 0 K, whatever else that would form, it costs 2.75 eV less.", "At a charge of 0 the defect can capture an electron from the conduction-band bottom, which frees 4.71 eV. The atoms then move, by 5.3 amu^½ Å in mass-weighted distance, and give 1.98 eV to phonons, so the emission peaks at 2.73 eV. Of that relaxation, 0.35 eV is the correction for the cell's size, mostly for the ions' polarisation beyond it. The motion and its forces are only those within the cell. By the forces that set off that motion, the phonons' mean energy is 69 meV, and so the Huang–Rhys factor is 29. That makes the band 0.87 eV wide at half its height in the cold, and 0.93 eV at 300 K. The two states' parabolas cross 0.94 eV up, which is the classical barrier to capture without light. Any error in HSE06's gap passes into these energies. This capture is at the level (0/−1), 1.74 eV above the valence-band top and 4.71 eV below the conduction-band bottom. That isn't among the levels above, since the state at a charge of 0 misses being stable by 0.25 eV where it comes nearest. In that state, with one unpaired electron and 63% of the atoms' spin on one O, it has 1 Si at 1.86 Å, 1 O at 1.93 Å and 1 Zr at 2.47 Å, and one O atom has moved 0.8 Å away from it. Stiff modes rule the phonons' mean energy, so the Huang–Rhys factor is a lower bound. The electron is taken from its band's edge, though by this method it first traps itself in this crystal, by 0.57 eV, which would lower the zero-phonon line by as much. In our tests of an earlier version of this method in GaN, emission peaks were 0.15 to 0.9 eV too low, or 4 to 26% of its gap.", "At a charge of +2 the last hole lies on the host, is repelled by the defect, and is bound by less than the valence-band top moves from r²SCAN to HSE06, so that charge isn't counted. Whether a charge more positive than +1 is stable isn't known, since that turns on an energy that this method can't give.", "These numbers aren't settled, and are only for information. With the Fermi level at the valence-band top, the formation energy came out at 1.25 eV at a charge of +3 and 1.07 eV at +2. Counted from the valence-band top, the runs put the level (+2/+1) at 0.79 eV.", "F₂ and O₂ are taken as no richer than at 1000 K and 1 bar, and all else is at 0 K. With the Fermi level less than 0.61 eV below the conduction-band bottom its energy is below zero, so it would form until it had pushed the Fermi level back.", "HSE06 often makes so wide a gap too narrow, by a few tenths of an eV or, in the widest, by over 2 eV, so levels may lie further from one edge or both than is given, and one just inside the true gap may be missed. The edges' error also passes into the formation energies of charged states, and of those with a shallow or localised carrier.", "The chemical potentials rest on energies at 0 K in r²SCAN, by our DFT code, of the elements, the host and any competing phases, each relaxed within its symmetry and searched for lower magnetic states in small cells. Those phases were picked from lists of known and predicted crystals by earlier calculations and learned potentials' estimates, so one may have been missed. Unmeasured cells that seem to be only the host with a little of the guest weren't counted.", "Between the charges +2 and +1 this F's Bader charge changes by only 0.02 e, so the carriers that make that difference probably lie mostly on the host's atoms.", "Between the charges +1 and −1 this F's Bader charge changes by only 0.12 e, so the carriers that make that difference probably lie mostly on the host's atoms.", "At a charge of +2 and +1 it has in effect taken one O's site in the first supercell, so the atom without a site is the host's."], "on HSE06": ["Our DFT code then relaxed the perfect cell and five of the defect's structures in HSE06, on the same lattice. The perfect cell's atoms moved by up to 0.01 Å, which gained 0.01 eV, and the defect's structures were given the same moves beforehand. The valence-band top and the gap of 6.46 eV are HSE06's by our DFT code for the crystal's own cell, whose atoms were relaxed likewise, but on a k-mesh and with its symmetry kept. That widened the gap by 0.01 eV.", "A charge of +2 isn't counted, since in r²SCAN the last carrier at +2 lies on the host, and is repelled by the defect.", "At each structure's end our DFT code searched for a lower electronic state, with the net spin free. The atoms were held in that search, so it can miss a state that is lower only once they have moved. For the states that count it found none more than 0.03 eV lower.", "With r²SCAN, VASP also relaxed the states that are stable or nearly so in a larger supercell, of 252 atoms whose images lie 14.5 Å apart, and corrected them likewise. That changed their energies by +0.04 eV at +3, +0.01 eV at +2, −0.01 eV at +1, −0.01 eV at 0 and −0.03 eV at −1. HSE06 wasn't run in that cell, and its energies at those charges are given the same changes. Any other charge takes the change of the nearest one that was repeated.", "As the Fermi level rises through the gap, the defect's charge seems to go from +2 to +1, then −1. (+2/+1) isn't settled, and came out 0.86 eV above the valence-band top and 5.59 eV below the conduction-band bottom. (+1/−1) lies 2.20 eV above the valence-band top and 4.26 eV below the conduction-band bottom. It takes more than one electron at once (negative U), and there the charge 0 lies 0.48 eV higher.", "Counting from the valence-band top, the study from r²SCAN's energies, in HSE06's gap of 6.45 eV on r²SCAN's structure, has (+2/+1) at 0.79 eV; (+1/−1) at 1.99 eV. Not all of that study's levels are settled.", "At a charge of −1, it has 2 Zr at 2.18 Å and 6 O at 2.25 to 2.65 Å. At a charge of +1, it has 1 Si at 1.62 Å and 1 Zr at 2.34 Å, and one O atom has moved 2.0 Å away from it, and two O have formed a bond of 1.43 Å. At a charge of +2, with one unpaired electron and 86% of the atoms' spin on two O, it has 1 Si at 1.62 Å and 1 Zr at 2.36 Å, and one O atom has moved 1.9 Å away from it, and two O have formed a bond of 1.28 Å.", "At a charge of +3 it can rearrange, but the best such structure that was found misses being stable by 0.14 eV where it comes nearest: it has 1 Si at 1.65 Å and 1 Zr at 2.34 Å, and one O atom has moved 2.2 Å away from it, and two O have formed a bond of 1.41 Å.", "The defect's own relaxation in HSE06 gained 0.11 eV at +3, 0.13 eV at +2, 0.06 eV at +1, 0.02 eV at 0 and 0.01 eV at −1.", "The following capture's numbers are only for information, and aren't settled, since one of its two states isn't counted as stable. At a charge of 0 the defect can capture an electron from the conduction-band bottom, which frees 4.74 eV. The atoms then move, by 5.4 amu^½ Å in mass-weighted distance, and give 2.05 eV to phonons, so the emission peaks at 2.69 eV. Of that relaxation, 0.34 eV is the correction for the cell's size, mostly for the ions' polarisation beyond it. The motion and its forces are only those within the cell. By the forces that set off that motion, the phonons' mean energy is 73 meV, and so the Huang–Rhys factor is 28. That makes the band 0.91 eV wide at half its height in the cold, and 0.97 eV at 300 K. The two states' parabolas cross 0.88 eV up, which is the classical barrier to capture without light. Any error in HSE06's gap passes into these energies. This capture is at the level (0/−1), 1.71 eV above the valence-band top and 4.74 eV below the conduction-band bottom. That isn't among the levels above, since the state at a charge of 0 misses being stable by 0.48 eV where it comes nearest. In that state, with one unpaired electron and 68% of the atoms' spin on one O, it has 1 Si at 1.83 Å, 1 O at 1.91 Å and 1 Zr at 2.46 Å, and one O atom has moved 0.8 Å away from it.", "HSE06 often makes so wide a gap too narrow, by a few tenths of an eV or, in the widest, by over 2 eV, so levels may lie further from one edge or both than is given, and one just inside the true gap may be missed.", "The search can miss holes that are trapped on separate anions, and the hybrid was given a further start for them only where its notes say so, on one choice of atoms. So a state with several holes may lie lower than any here, by some tenths of an eV or more, which would move or add levels on the valence band's side.", "At a charge of +2 and +1 it has in effect taken one O's site in the first supercell, so the atom without a site is the host's."], "on DD-RSH-CAM": ["Our DFT code then relaxed the perfect cell and five of the defect's structures in DD-RSH-CAM, on the same lattice. The perfect cell's atoms moved by up to 0.01 Å, which gained 0.12 eV, and the defect's structures were given the same moves beforehand. The valence-band top and the gap of 8.00 eV are DD-RSH-CAM's by our DFT code for the crystal's own cell, whose atoms were relaxed likewise, but on a k-mesh and with its symmetry kept. That narrowed the gap by 0.01 eV. DD-RSH-CAM's share of exact exchange falls from 100% at short range to 26% at long range, which is the inverse of the crystal's electronic permittivity, and is half way between at 0.3 Å. Where a band edge is made of d levels whose shell isn't full, DD-RSH-CAM's gap can be far too wide: by 1 to 3 eV in the monoxides from MnO to NiO (Liu et al., 2020, J. Phys.: Condens. Matter 32, 015502). In our tests it is 0.7 eV too wide in TiO₂, whose shell is empty, and in LiCoO₂, whose cobalt has no moment, it is 6.5 eV where HSE06 gives 4.2.", "A charge of +3 or +2 isn't counted, since in r²SCAN the last carrier at +2 lies on the host, and is repelled by the defect.", "At each structure's end our DFT code searched for a lower electronic state, with the net spin free. The atoms were held in that search, so it can miss a state that is lower only once they have moved. For the states that count it found none more than 0.03 eV lower.", "With r²SCAN, VASP also relaxed the states that are stable or nearly so in a larger supercell, of 252 atoms whose images lie 14.5 Å apart, and corrected them likewise. That changed their energies by +0.04 eV at +3, +0.01 eV at +2, −0.01 eV at +1, −0.01 eV at 0 and −0.03 eV at −1. DD-RSH-CAM wasn't run in that cell, and its energies at those charges are given the same changes. Any other charge takes the change of the nearest one that was repeated.", "As the Fermi level rises through the gap, the defect's charge seems to go from +3 to +2, then +1, then −1. (+3/+2) isn't settled, and came out 0.72 eV above the valence-band top and 7.28 eV below the conduction-band bottom. (+2/+1) isn't settled, and came out 1.90 eV above the valence-band top and 6.10 eV below the conduction-band bottom. (+1/−1) lies 3.38 eV above the valence-band top and 4.62 eV below the conduction-band bottom. It takes more than one electron at once (negative U), and there the charge 0 lies 0.49 eV higher.", "Counting from the valence-band top, the study from r²SCAN's energies, in HSE06's gap of 6.4 eV, has (+2/+1) at 0.79 eV; (+1/−1) at 1.99 eV. That puts (+2/+1) 5.66 eV and (+1/−1) 4.46 eV below HSE06's conduction-band bottom. Not all of that study's levels are settled.", "At a charge of −1, it has 2 Zr at 2.15 Å and 4 O at 2.24 Å. At a charge of +1, it has 1 Si at 1.60 Å and 1 Zr at 2.36 Å, and one O atom has moved 1.9 Å away from it, and two O have formed a bond of 1.41 Å. At a charge of +2, with one unpaired electron and 92% of the atoms' spin on two O, it has 1 Si at 1.61 Å and 1 Zr at 2.39 Å, and one O atom has moved 1.9 Å away from it, and two O have formed a bond of 1.26 Å. At a charge of +3, it has 1 Si at 1.64 Å and 1 Zr at 2.36 Å, and one O atom has moved 2.2 Å away from it, and two O have formed a bond of 1.39 Å.", "The defect's own relaxation in DD-RSH-CAM gained 0.30 eV at +3, 0.27 eV at +2, 0.17 eV at +1, 0.08 eV at 0 and 0.05 eV at −1.", "The following capture's numbers are only for information, and aren't settled, since one of its two states isn't counted as stable. At a charge of 0 the defect can capture an electron from the conduction-band bottom, which frees 5.10 eV. The atoms then move, by 5.8 amu^½ Å in mass-weighted distance, and give 2.14 eV to phonons, so the emission peaks at 2.97 eV. Of that relaxation, 0.35 eV is the correction for the cell's size, mostly for the ions' polarisation beyond it. The motion and its forces are only those within the cell. By the forces that set off that motion, the phonons' mean energy is 72 meV, and so the Huang–Rhys factor is 30. That makes the band 0.92 eV wide at half its height in the cold, and 0.98 eV at 300 K. The two states' parabolas cross 1.0 eV up, which is the classical barrier to capture without light. Any error in DD-RSH-CAM's gap passes into these energies. This capture is at the level (0/−1), 2.89 eV above the valence-band top and 5.10 eV below the conduction-band bottom. That isn't among the levels above, since the state at a charge of 0 misses being stable by 0.49 eV where it comes nearest. In that state, with one unpaired electron and 75% of the atoms' spin on one O, it has 1 Si at 1.75 Å, 1 O at 1.92 Å and 1 Zr at 2.52 Å, and one O atom has moved 0.8 Å away from it.", "The search can miss holes that are trapped on separate anions, and the hybrid was given a further start for them only where its notes say so, on one choice of atoms. So a state with several holes may lie lower than any here, by some tenths of an eV or more, which would move or add levels on the valence band's side.", "At a charge of +3, +2 and +1 it has in effect taken one O's site in the first supercell, so the atom without a site is the host's."]}, "run_times": ["HSE06 single point, with a search for lower states, in our DFT code, 2 runs (96 to 97 atoms): 459 to 880 s each on 8 vCPUs (Intel Xeon).", "HSE06 relaxation, with a search for lower states, in our DFT code, 6 runs (96 to 97 atoms): 360 to 4,363 s each on 8 vCPUs (Intel Xeon).", "HSE06 band edges of the host in our DFT code (12 atoms): 14 s on 16 vCPUs (AMD EPYC).", "HSE06 relaxation of the host's own cell in our DFT code (12 atoms): 37 s on 8 vCPUs (Intel Xeon).", "HSE06 band edges of the host in our DFT code (12 atoms): 145 s on 8 vCPUs (Intel Xeon).", "DD-RSH-CAM single point, with a search for lower states, in our DFT code, 2 runs (96 to 97 atoms): 270 to 1,802 s each on 8 vCPUs (AMD EPYC, Intel Xeon).", "DD-RSH-CAM relaxation, with a search for lower states, in our DFT code, 6 runs (96 to 97 atoms): 1,737 to 3,192 s each on 8 vCPUs (Intel Xeon).", "DD-RSH-CAM band edges of the host in our DFT code (12 atoms): 18 s on 16 vCPUs (AMD EPYC).", "DD-RSH-CAM relaxation of the host's own cell in our DFT code (12 atoms): 68 s on 8 vCPUs (AMD EPYC).", "DD-RSH-CAM band edges of the host in our DFT code (12 atoms): 216 s on 8 vCPUs (Intel Xeon).", "HSE06 single point of a reference in our DFT code (2 atoms): 5 s on 8 vCPUs (AMD EPYC).", "r²SCAN single point, with a search for lower states, in our DFT code, 4 runs (96 to 97 atoms): 63 to 200 s each on 8 vCPUs (AMD EPYC, Intel Xeon).", "r²SCAN single point of a reference in our DFT code (2 atoms): 5 s on 8 vCPUs (AMD EPYC).", "G₀W₀ of the host in our DFT code (12 atoms): 22 s on 16 vCPUs (AMD EPYC).", "G₀W₀ of a doped supercell in our DFT code, 2 runs (97 atoms): 71 to 112 s each on 16 vCPUs (AMD EPYC, Intel Xeon)."]}